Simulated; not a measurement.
{"reaction": "[Fe(NO₃)₂(H₂O)₄]⁺ + NO₃⁻ ⇌ [Fe(NO₃)₃(H₂O)₂] + 2 H₂O", "what": "Binding of NO₃⁻, to give Fe(III) with 3 × nitrate, at a net charge of 0", "ligand": {"name": "nitrate", "as_a_neutral_molecule": "HNO₃", "SMILES_without_its_movable_protons,_and_with_its_donors_numbered": "[O-:1][N+]([O-:2])=[O:3]"}, "about": "An equilibrium in water at 25 °C and infinite dilution, of the sort that decides what wet etches, cleans and polishes dissolve and keep in solution. A complex here has one central atom, and is given in its lowest form found, with whatever number of bound waters that has. Ions and ligands are crossed to fill series, so many of these species would really precipitate, polymerise or react further, or form too slowly to be seen, and none of that is considered.", "series": ["Binding of NO₃⁻, to give M(III) with 3 × nitrate, at a net charge of 0", "Binding of L, with a charge of −1, to give Fe(III) with 3 × L, at a net charge of 0", "Binding of NO₃⁻, to give Fe(III) with n × nitrate, at a net charge of +3 − n"], "method": {"solvent": "There are two models of the water, both inside a continuum. The fuller one gives each solute 12 explicit outer waters, beyond any that are bound to its centre. The other has no outer waters. The continuum has no hydrogen bonds, and hydrates small or highly charged ions too weakly, so without outer waters a reaction that neutralises charge is often too favourable by many powers of ten.", "structures": "The learned potential OrbMol-v2, with a cheap continuum and corrections from DFT, searched the number of bound waters, the donors, the protons' places, the shape and the conformation. The lowest forms were then relaxed in B3LYP-D4 by PySCF, in C-PCM water with SMD's radii, with def2-SVP on H to F, def2-TZVP on heavier atoms (less the main groups' f functions), and diffuse functions on N, chalcogens and halogens. They were ranked by their free energy in ωB97M-V, the main method, less 8 kJ/mol for each bound water, which is our estimate of its gain from outer waters. The lowest was given outer waters, as were any close second and any likely form with one or two more bound waters, which may last only among outer ones. The lowest of those was then taken, by that method and the potential's vibrations, or by DFT's own where those were in doubt. It's used in every method. The model with no outer waters uses the form from which that cluster was begun, which needn't be its own lowest. Except under its clusters, a species is described below as it is with no outer waters.", "outer_waters": "The learned potential searched about 250 arrangements of the outer waters on that form, and B3LYP-D4 relaxed the whole of the likeliest cluster in which the solute keeps its protons and ligands. Its vibrations are from one-sided differences of DFT's forces, less the potential's estimate of their anharmonic error. A solute X has the chemical potential of X(H₂O)₁₂, less that of (H₂O)₁₂ at a twelfth of the liquid's concentration. One minimum so stands for the liquid's many arrangements. Bound waters may come off as it relaxes, which leaves more than 12 outer ones, and those further ones are subtracted at water's own chemical potential. The solute's conformation isn't searched again among the waters, so it may keep an inner hydrogen bond that they would really open. A free ligand, or an ion with only water's ligands, usually has the mean of two or three independent searches. Any CCSD(T) value with outer waters is ωB97M-V's, plus what CCSD(T) changes in the reaction without them, in which each proton is for this counted as H₃O⁺ less H₂O. There is none if a species has another form among the waters.", "free_energies": "All methods share the terms for nuclear motion: a rigid rotor with B3LYP-D4's unscaled harmonic vibrations, from differences of its forces, with Grimme's free-rotor entropy for modes under about 100 cm⁻¹. Small imaginary wavenumbers, which waters' nearly free turns often give, count as real. The terms include the spin's multiplicity and the symmetry number, which for a complex and its clusters is that of its donors on the nearest ideal polyhedron, halved if it's chiral and its ligand isn't. A linear complex has the whole molecule's, if that is larger. Other forms, conformers and orbital degeneracy aren't counted. Solutes are at 1 mol/L, and water is the pure liquid.", "stand_ins": "So it searched again, with a closed-shell element standing in for the centre, for the forms of [Fe(NO₃)₂(H₂O)₄]⁺, and for the forms of [Fe(NO₃)₃(H₂O)₂]. DFT relaxed both results with the real element, and the second was taken if it was clearly lower or a new form.", "energies": "Final energies are single points by PySCF, in the def2-TZVPD basis with density fitting, in SMD's continuum of water at 25 °C, with SMD18's radii for Br and I and at least 2 Å for each metal. Elements past Kr have def2's scalar-relativistic core potentials, and there is no other relativity, no spin–orbit coupling and no counterpoise correction. The second continuum is C-PCM, with 1.2 times the van der Waals radii (1.32 Å for H, and at least 2.4 Å for metals) and no surface tensions. The values in a vacuum are on the same structures. There most ions with two or more negative charges don't bind their last electrons, which only the basis holds in. Open shells are unrestricted. Several fillings of the centre's open shell were tried where its levels lie close. ", "water": "With outer waters, a water molecule's chemical potential is the step from (H₂O)₁₂ to (H₂O)₁₃, by the means of about 16 searches of each. Without them, it's that of one molecule in the continuum, at 55.34 mol/L.", "properties": "Charges, spins and Wiberg's bond orders are of ωB97M-V's orbitals in SMD, in intrinsic atomic orbitals that are built on the free atoms' Hartree–Fock orbitals. The frontier levels are that calculation's too, where the lowest empty one is often a diffuse state, and the dipole is about the centre of mass.", "tests": "Of 464 species that were searched again with twice the starts, 13 came out over 14 kJ/mol lower with outer waters, which is 2.5 powers of ten in a constant, and 13 as much higher. The largest fall was 25 kJ/mol. Of 925 searches of outer waters on ions that had several, 1 ended over 25 kJ/mol above their middle one, or the lower of two. Such a stray is left out, but wouldn't be noticed in a complex with a ligand, which nearly always has only one. In 189 reactions with no outer waters, ωB97M-V/def2-QZVPPD was 2.9 kJ/mol from the main method on average (4.2% of their free energies' mean size). In 189 reactions with no outer waters, ωB97M-V by Psi4 was 0.9 kJ/mol from the main method on average (1.3% of their free energies' mean size).", "runs": "The runs below include those on rival forms, whose warnings needn't apply to the forms that are used."}, "results": [{"model": "with 12 outer waters", "equation": "[Fe(NO₃)₂(H₂O)₄]⁺ + NO₃⁻ ⇌ [Fe(NO₃)₃(H₂O)₂] + 2 H₂O", "known_error": "Against 553 binding constants that were measured, or follow from measured constants, ωB97M-V's values with 12 outer waters were 2.5 powers of ten off on average (50% of their mean size), with a mean error of +1.8. The other methods' average misses were: PBE0-D3(BJ) 3.3, r²SCAN-D4 2.9, CCSD(T) 2.5 (on 131). Between like-charged cases that differ only in the ion or the ligand, the 2741 changes were off by 67% of their measured mean size, and 92% of the 1754 of a power of ten or more had the right sign. Within one oxidation state, the 2708 changes were off by 67% of their measured mean size, and 92% of the 1736 of a power of ten or more had the right sign. The check of ωB97M-V, whose marks were 2 powers of ten, 50% and 85%, was missed. For the 270 with a ligand that we class, like this one, as binding by one donor, the mean error was +0.3, with a standard deviation of 1.9. For the 47 with this case's charges, the mean error was +0.0, with a standard deviation of 2.1. For the 19 with this ion, the mean error was +2.4, with a standard deviation of 4.2. For the 27 with this ligand, the mean error was +0.6, with a standard deviation of 1.5.", "scatter": "Independent searches of one solute's outer waters scatter by about 6 kJ/mol, which here is a standard deviation of about 1.5 in the value.", "log₁₀ K of binding": {"ωB97M-V": 1.0, "PBE0-D3(BJ)": 2.4, "r²SCAN-D4": 4.2}, "agreement": "The 3 methods agree in sign, and span 3.2, or 320% of ωB97M-V's value. They share the structures and the model of the water, whose errors aren't in that spread."}, {"model": "with no outer waters", "equation": "[Fe(NO₃)₂(H₂O)₄]⁺ + NO₃⁻ ⇌ [Fe(NO₃)₃(H₂O)₂] + 2 H₂O", "known_error": "Against 553 binding constants that were measured, or follow from measured constants, ωB97M-V's values with no outer waters were 9.3 powers of ten off on average (185% of their mean size), with a mean error of +9.3. The other methods' average misses were: PBE0-D3(BJ) 10.0, r²SCAN-D4 10.1, LC-ωPBE-D3(BJ) 10.4, CCSD(T) 9.1 (on 188). Between like-charged cases that differ only in the ion or the ligand, the 2741 changes were off by 121% of their measured mean size, and 93% of the 1754 of a power of ten or more had the right sign. Within one oxidation state, the 2708 changes were off by 120% of their measured mean size, and 93% of the 1736 of a power of ten or more had the right sign. The check of ωB97M-V, whose marks were 2 powers of ten, 50% and 85%, was missed. For the 270 with a ligand that we class, like this one, as binding by one donor, the mean error was +6.9, with a standard deviation of 5.1. For the 47 with this case's charges, the mean error was +7.4, with a standard deviation of 4.2. For the 19 with this ion, the mean error was +18.2, with a standard deviation of 9.7. For the 27 with this ligand, the mean error was +2.0, with a standard deviation of 1.7.", "log₁₀ K of binding": {"ωB97M-V": 5.6, "PBE0-D3(BJ)": 5.0, "r²SCAN-D4": 7.5, "LC-ωPBE-D3(BJ)": 5.2}, "agreement": "The 4 methods agree in sign, and span 2.5, or 45% of ωB97M-V's value. They share the structures and the model of the water, whose errors aren't in that spread.", "in_another_continuum": {"ωB97M-V in C-PCM": 10.4}}], "free_energy's_parts_kJ_per_mol": {"ωB97M-V energy in a vacuum": -559.7, "ωB97M-V SMD solvation": 545.1, "B3LYP-D4 nuclear motion, with spin and symmetry": -17.4, "total with no outer waters": -32.1, "ωB97M-V change to the model with outer waters": 26.5, "total with 12 outer waters": -5.6}, "species": [{"species": "[Fe(NO₃)₂(H₂O)₄]⁺", "spin": "sextet", "spins_tried": ["sextet"], "ωB97M-V_⟨S²⟩": 8.755, "coordination_number": 6, "shape": "octahedral", "opposite_each_other": ["H₂O and H₂O", "H₂O and O of NO₃", "H₂O and O of NO₃"], "bonds_to_the_centre": [{"donor": "O of NO₃", "B3LYP-D4_lengths_Å": [2.002, 2.002], "ωB97M-V_bond_orders": [0.32, 0.33]}, {"donor": "H₂O", "B3LYP-D4_lengths_Å": [2.04, 2.051, 2.063, 2.078], "ωB97M-V_bond_orders": [0.27, 0.25, 0.24, 0.23]}], "ωB97M-V_charges_e": {"Fe": 1.97, "NO₃, on average": -0.73, "H₂O, on average": 0.12}, "ωB97M-V_spin_on_the_centre": 4.37, "most_positive_proton": {"on": "O", "ωB97M-V_charge_e": 0.454, "B3LYP-D4_bond_length_Å": 0.974}, "ωB97M-V_levels_eV": {"highest filled": -11.056, "lowest empty": -2.339}, "ωB97M-V_dipole_D": 21.57, "ωB97M-V_SMD_solvation_energy_kJ_per_mol": -457.0, "B3LYP-D4_zero_point_energy_kJ_per_mol": 345.5, "symmetry_number": 2, "searched": {"relaxations by the learned potential": 1056, "constitutions ranked by DFT": 64, "forms that DFT began to relax": 21}, "other_forms": [{"form": "[Fe(NO₃)₂(H₂O)₃]⁺", "spin": "sextet", "shape": "pentagonal bipyramidal", "donors": {"O of NO₃": 4, "H₂O": 3}, "free_energy_above_it_with_no_outer_waters_kJ_per_mol": {"ωB97M-V": -21.0, "PBE0-D3(BJ)": -17.2, "r²SCAN-D4": -24.8, "LC-ωPBE-D3(BJ)": -22.0}}, {"form": "[Fe(NO₃)₂(H₂O)₄]⁺", "spin": "sextet", "shape": "dodecahedral", "donors": {"O of NO₃": 4, "H₂O": 4}, "free_energy_above_it_with_no_outer_waters_kJ_per_mol": {"ωB97M-V": 2.0, "PBE0-D3(BJ)": 11.5, "r²SCAN-D4": -5.5, "LC-ωPBE-D3(BJ)": 9.4}}], "forms_compared_with_outer_waters": {"about": "Each is from its own search, and as DFT left it. Their free energies are by ωB97M-V and the learned potential's vibrations, and are unsure by about 10 kJ/mol. ", "forms": [{"form": "[Fe(NO₃)₂(H₂O)₄]⁺", "spin": "sextet", "shape": "octahedral", "donors": {"O of NO₃": 2, "H₂O": 4}, "free_energy_kJ_per_mol": 0}, {"form": "[Fe(NO₃)₂(H₂O)₃]⁺", "spin": "sextet", "shape": "pentagonal bipyramidal", "donors": {"O of NO₃": 4, "H₂O": 3}, "free_energy_kJ_per_mol": 3}]}, "its_clusters_with_outer_waters": [{"hydrogen_bonds_given_to_the_outer_waters": 7, "hydrogen_bonds_taken_from_them": 4, "ωB97M-V_charge_on_them_e": 0.56, "B3LYP-D4_bonds_to_the_centre_Å": {"O of NO₃": [2.056, 2.075], "H₂O": [1.989, 1.99, 2.024, 2.082]}, "ωB97M-V_chemical_potential_less_that_with_no_outer_waters_kJ_per_mol": -46.2}]}, {"species": "NO₃⁻", "spin": "singlet", "ωB97M-V_most_negative_donor's_charge_e": -0.6, "ωB97M-V_levels_eV": {"highest filled": -9.76, "lowest empty": 1.329}, "ωB97M-V_dipole_D": 0.0, "ωB97M-V_SMD_solvation_energy_kJ_per_mol": -255.6, "B3LYP-D4_zero_point_energy_kJ_per_mol": 36.6, "symmetry_number": 6, "searched": {"relaxations by the learned potential": 132, "constitutions ranked by DFT": 1, "forms that DFT began to relax": 1}, "its_clusters_with_outer_waters": [{"hydrogen_bonds_given_to_the_outer_waters": 0, "hydrogen_bonds_taken_from_them": 5, "ωB97M-V_charge_on_them_e": -0.22, "ωB97M-V_chemical_potential_less_that_with_no_outer_waters_kJ_per_mol": 8.0}, {"hydrogen_bonds_given_to_the_outer_waters": 0, "hydrogen_bonds_taken_from_them": 5, "ωB97M-V_charge_on_them_e": -0.22, "ωB97M-V_chemical_potential_less_that_with_no_outer_waters_kJ_per_mol": 6.3}, {"hydrogen_bonds_given_to_the_outer_waters": 0, "hydrogen_bonds_taken_from_them": 6, "ωB97M-V_charge_on_them_e": -0.24, "ωB97M-V_chemical_potential_less_that_with_no_outer_waters_kJ_per_mol": 8.5}]}, {"species": "[Fe(NO₃)₃(H₂O)₂]", "spin": "sextet", "spins_tried": ["sextet"], "ωB97M-V_⟨S²⟩": 8.756, "coordination_number": 7, "shape": "pentagonal bipyramidal", "opposite_each_other": ["H₂O and O of NO₃", "O of NO₃ and O of NO₃"], "bonds_to_the_centre": [{"donor": "O of NO₃", "B3LYP-D4_lengths_Å": [2.003, 2.134, 2.146, 2.181, 2.192], "ωB97M-V_bond_orders": [0.31, 0.25, 0.24, 0.22, 0.21]}, {"donor": "H₂O", "B3LYP-D4_lengths_Å": [2.058, 2.069], "ωB97M-V_bond_orders": [0.23, 0.25]}], "ωB97M-V_charges_e": {"Fe": 1.9, "NO₃, on average": -0.71, "H₂O, on average": 0.12}, "ωB97M-V_spin_on_the_centre": 4.31, "most_positive_proton": {"on": "O", "ωB97M-V_charge_e": 0.454, "B3LYP-D4_bond_length_Å": 0.973}, "ωB97M-V_levels_eV": {"highest filled": -11.018, "lowest empty": -2.152}, "ωB97M-V_dipole_D": 13.48, "ωB97M-V_SMD_solvation_energy_kJ_per_mol": -105.9, "B3LYP-D4_zero_point_energy_kJ_per_mol": 257.9, "symmetry_number": 1, "searched": {"relaxations by the learned potential": 924, "constitutions ranked by DFT": 80, "forms that DFT began to relax": 19}, "other_forms": [{"form": "[Fe(NO₃)₃(H₂O)₂]", "spin": "sextet", "shape": "dodecahedral", "donors": {"O of NO₃": 6, "H₂O": 2}, "free_energy_above_it_with_no_outer_waters_kJ_per_mol": {"ωB97M-V": 2.0, "PBE0-D3(BJ)": 6.4, "r²SCAN-D4": -2.1, "LC-ωPBE-D3(BJ)": 5.4}}, {"form": "[Fe(NO₃)₃(H₂O)₃]", "spin": "sextet", "shape": "pentagonal bipyramidal", "donors": {"O of NO₃": 4, "H₂O": 3}, "free_energy_above_it_with_no_outer_waters_kJ_per_mol": {"ωB97M-V": 16.4, "PBE0-D3(BJ)": 16.9, "r²SCAN-D4": 15.9, "LC-ωPBE-D3(BJ)": 20.6}}], "B3LYP-D4_harmonic_wavenumbers_cm⁻¹": "34 46 57 64 83 98 105 113 131 150 161 164 183 186 191 194 208 248 288 306 308 354 384 429 618 640 705 707 713 757 776 778 786 815 822 823 1051 1082 1087 1265 1272 1308 1526 1568 1581 1585 1599 3488 3717 3760 3795", "B3LYP-D4_atoms_Å": "Fe 0.000 0.000 0.000; O -1.921 0.941 0.425; N -1.439 1.660 1.357; O -0.189 1.475 1.548; O -2.092 2.441 2.000; O 2.030 0.186 0.630; N 2.471 -0.734 -0.141; O 1.568 -1.271 -0.855; O 3.632 -1.053 -0.182; O 0.362 1.412 -1.374; N -0.367 1.838 -2.364; O -1.350 1.181 -2.719; O -0.025 2.880 -2.901; O -0.345 -1.414 1.454; O -1.216 -1.111 -1.252; H 0.228 -1.395 2.240; H -0.414 -2.345 1.177; H -1.496 -0.490 -1.965; H -0.787 -1.863 -1.696", "forms_compared_with_outer_waters": {"about": "Each is from its own search, and as DFT left it. Their free energies are by ωB97M-V and the learned potential's vibrations, and are unsure by about 10 kJ/mol. ", "forms": [{"form": "[Fe(NO₃)₃(H₂O)₂]", "spin": "sextet", "shape": "pentagonal bipyramidal", "donors": {"O of NO₃": 5, "H₂O": 2}, "free_energy_kJ_per_mol": 0}, {"form": "[Fe(NO₃)₃(H₂O)₃]", "spin": "sextet", "shape": "pentagonal bipyramidal", "donors": {"O of NO₃": 4, "H₂O": 3}, "free_energy_kJ_per_mol": 4}, {"form": "[Fe(NO₃)₃(H₂O)₂]", "spin": "sextet", "shape": "capped trigonal prismatic", "donors": {"O of NO₃": 5, "H₂O": 2}, "free_energy_kJ_per_mol": 6}]}, "its_clusters_with_outer_waters": [{"hydrogen_bonds_given_to_the_outer_waters": 4, "hydrogen_bonds_taken_from_them": 4, "ωB97M-V_charge_on_them_e": 0.27, "B3LYP-D4_bonds_to_the_centre_Å": {"O of NO₃": [2.005, 2.17, 2.179, 2.189, 2.213], "H₂O": [2.022, 2.025]}, "ωB97M-V_chemical_potential_less_that_with_no_outer_waters_kJ_per_mol": -30.2}], "the_first_cluster's_B3LYP-D4_atoms_Å": "Fe 0.000 0.000 0.000; O -0.280 1.089 1.906; N 0.891 0.808 2.322; O 1.570 0.109 1.507; O 1.314 1.173 3.392; O 1.501 -1.335 -0.820; N 0.902 -1.482 -1.932; O -0.190 -0.836 -2.014; O 1.330 -2.172 -2.826; O 0.715 1.701 -0.787; N 1.912 2.175 -0.940; O 2.031 3.401 -0.885; O 2.846 1.413 -1.145; O -0.768 -1.628 0.921; O -1.863 0.667 -0.432; H -1.476 -1.382 1.604; H -1.216 -2.265 0.269; H -2.448 0.954 0.347; H -2.415 0.043 -0.999; O -2.030 3.015 -1.955; H -1.514 3.686 -1.439; H -1.972 2.204 -1.404; O -2.420 -0.229 -4.415; H -3.097 0.177 -4.977; H -1.745 0.481 -4.264; O -3.234 -0.964 -1.969; H -4.198 -0.884 -1.902; H -2.996 -0.704 -2.904; O -3.385 1.456 1.517; H -2.956 2.302 1.774; H -4.254 1.689 1.091; O -2.583 -0.921 2.666; H -3.327 -1.540 2.716; H -2.965 -0.077 2.325; O -0.521 1.673 -3.845; H -1.021 2.254 -3.222; H 0.046 1.143 -3.262; O -0.571 4.707 -0.363; H 0.316 4.313 -0.465; H -0.901 4.372 0.501; O -5.672 2.091 0.231; H -5.359 2.606 -0.558; H -6.097 1.300 -0.134; O -4.695 3.590 -1.825; H -5.073 3.398 -2.696; H -3.726 3.398 -1.913; O 1.232 -3.064 2.331; H 0.819 -3.916 2.537; H 0.545 -2.574 1.833; O -1.632 3.579 1.986; H -0.995 2.863 2.174; H -1.644 4.130 2.784; O -1.951 -3.126 -0.853; H -2.590 -3.760 -0.494; H -2.489 -2.439 -1.316"}], "run_times": ["a search by a learned potential (OrbMol-v2, with a cheap continuum), with single points by B3LYP-D4 in C-PCM water in PySCF (24 atoms): 362 s on 16 vCPUs (Intel Xeon).", "relaxation of the likeliest forms by B3LYP-D4 in C-PCM water, in PySCF, 7 runs (21 to 22 atoms): 236 to 1,093 s each on 16 vCPUs (AMD EPYC, Intel Xeon).", "a search by a learned potential (OrbMol-v2, with a cheap continuum), with single points and forces by B3LYP-D4 in C-PCM water in PySCF, 4 runs (21 to 25 atoms): 434 to 1,131 s each on 16 vCPUs (AMD EPYC, Intel Xeon).", "a search by a learned potential (OrbMol-v2, with a cheap continuum and a closed-shell stand-in for the centre), with single points and forces by B3LYP-D4 in C-PCM water in PySCF, 2 runs (21 to 22 atoms): 432 to 792 s each on 16 vCPUs (AMD EPYC).", "a search by a learned potential (OrbMol-v2, with a cheap continuum), with single points by B3LYP-D4 in C-PCM water in PySCF, 2 runs (3 to 4 atoms): 18 to 36 s each on 8 vCPUs (AMD EPYC).", "relaxation of the likeliest forms by B3LYP-D4 in C-PCM water, in PySCF, 2 runs (3 to 4 atoms): 17 to 21 s each on 4 vCPUs (AMD EPYC).", "vibrations by B3LYP-D4 in C-PCM water, in PySCF, 2 runs (3 to 4 atoms): 5 to 14 s each on 4 vCPUs (AMD EPYC, Intel Xeon).", "def2-TZVPD single points in PySCF, in four functionals in SMD water, and in ωB97M-V also in C-PCM and a vacuum, 11 runs (3 to 21 atoms): 11 to 1,956 s each on 4 vCPUs (AMD EPYC, Intel Xeon).", "vibrations by B3LYP-D4 in C-PCM water, in PySCF, 6 runs (18 to 22 atoms): 463 to 1,616 s each on 16 vCPUs (AMD EPYC).", "a search of outer waters by a learned potential (OrbMol-v2, with a cheap continuum), 8 runs (40 to 58 atoms): 620 to 1,827 s each on 32 vCPUs (AMD EPYC, Intel Xeon).", "relaxation with outer waters by B3LYP-D4 in C-PCM water, in PySCF, 5 runs (54 to 58 atoms): 1,063 to 1,748 s each on 32 vCPUs (AMD EPYC, Intel Xeon).", "def2-TZVPD single points in PySCF, in three functionals in SMD water, 5 runs (54 to 58 atoms): 1,404 to 2,428 s each on 32 vCPUs (AMD EPYC, Intel Xeon).", "vibrations with outer waters by B3LYP-D4 in C-PCM water, in PySCF, 13 runs (40 to 57 atoms): 1,091 to 2,660 s each on 32 vCPUs (AMD EPYC, Intel Xeon).", "relaxation with outer waters by B3LYP-D4 in C-PCM water, in PySCF, 3 runs (40 atoms): 320 to 703 s each on 16 vCPUs (AMD EPYC, Intel Xeon).", "def2-TZVPD single points in PySCF, in three functionals in SMD water, 3 runs (40 atoms): 1,095 to 1,129 s each on 8 vCPUs (Intel Xeon).", "def2-TZVPD single points in PySCF, in four functionals in SMD water, and in ωB97M-V also in C-PCM and a vacuum, 5 runs (19 to 22 atoms): 934 to 1,373 s each on 8 vCPUs (AMD EPYC, Intel Xeon)."]}